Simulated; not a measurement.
{"material": "amorphous SiO₂/largely crystalline HfO₂ with an oxide layer of 50% C and 50% Y", "family": "dipole layers between amorphous silica and largely crystalline hafnia", "design": {"dopant": "Y", "codopant": "C", "share": 50}, "added_cations_1e14_per_cm2": {"C": 3.63, "Y": 3.63}, "method": "Learned potentials made this structure. NEP89 quenched the two films, and PET-MAD relaxed them, and then, with every mass set to 25 u, melted the middle of the stack at 5000 K, held it at 3200 K for 4.5 ps, cooled it to 1400 K in 9 ps and then to 100 K, and relaxed it. r²SCAN at 500 eV (PAW, Γ point, dipole correction) then relaxed it for up to 12 steps, towards 0.12 eV/Å. Atoms tagged 0 stayed where the potentials put them, and those tagged 2 moved as one body. The undoped stacks' and crystalline oxides' values were calculated beforehand in the DFT code, with the same PAW files. A threshold shift is the vacuum step of a blank, which is the same stack with a layer of HfO₂, less this stack's. In trials with C alone, no chain of bonds joined the silica to the hafnia in 12 of 16 cells. The shift of such a cell is that of two separate faces with the oxide between them, and not of a bonded gate stack. About half of the carbon was free CO₂.", "check_against_measurements": "This method missed its check: for six elements, differences between mean shifts were 0.32 V off, where 0.25 was allowed and predicting no change gives 0.44. That supports a large change's direction, and not its size. The other quantities are unchecked. No measured shift was compared for C. Measured with Y alone, in other stacks: −0.14 V for 0.1 nm of its oxide, and −0.22 V for 0.7 nm (Zheng et al., IEEE Transactions on Electron Devices, 2022).", "limits": "There is no silicon channel, gate metal or fixed charge, and the layer was put at the interface by hand. The potentials have no explicit long-range electrostatics. PET-MAD's energies favour large dipoles more than r²SCAN's do, so it probably exaggerates differences between layers. The slab's free faces can set its gap. The melt's height is fixed by an assumed volume for each oxide, which the added thickness mostly repeats.", "note": "This is one small glass. Its step scatters from glass to glass by 0.6 to 1.2 V, depending on the layer, so only the mean of many is a prediction. A state's shares are as the DFT code divides it among the atoms, and another division would give other shares.", "zero_of_the_shifts": "The blank only adds HfO₂ to HfO₂, which should shift nothing, yet its vacuum step lies 0.26 ± 0.05 V from that of the stack with no layer, for an unknown cause. So the zero of these shifts is unsure by about that much, and those from the blank were mostly more negative than the measured ones.", "threshold_shift_of_all_cells_V": {"mean": -0.481, "standard_error": 0.088, "cells": 124, "mean_from_the_stack_with_no_layer": -0.215}, "r2SCAN": {"vacuum_step_hafnia_less_silica_eV": -1.855, "slab_gap_eV": 3.594, "highest_filled_state_shares": {"Si": 0.04, "O": 0.95, "Hf": 0.0, "C": 0.0, "Y": 0.01}, "lowest_empty_state_shares": {"Si": 0.0, "O": 0.45, "Hf": 0.48, "C": 0.01, "Y": 0.06}, "threshold_shift_V": 0.588, "largest_force_left_eV_per_angstrom": 0.499, "dopants": {"C": {"effective_coordination_number": 2.48, "oxygen_bond_angstrom": 1.22, "share_of_its_oxygens_on_Si": 0.1, "share_of_its_oxygens_on_Hf": 0.4}, "Y": {"effective_coordination_number": 5.0, "oxygen_bond_angstrom": 2.242, "share_of_its_oxygens_on_Si": 0.4, "share_of_its_oxygens_on_Hf": 0.55}}, "Si_O_Si_bridges": 42, "oxygens_on_one_Si": 12, "O_O_bonds": 0}, "structure_from_the_learned_potentials": {"cell_angstrom": [10.5, 10.5, 30.0], "elements": "Si O Si O O O O O O Si O O Si O O O Si O O O Si O O O Si O O O O O Si O Si Si Si Si Si Si O O O O O Si Si O O O Si O O Si O Si Si O O Si O Si O O O O Si O O O O O Si O O O O Hf O O O O Hf O O Hf O Hf Hf O O O O O Hf O Hf O Hf O Hf Hf Hf O Hf O Hf O Hf O Hf O O Hf O O Hf O Hf O O O O O O Hf Hf Hf Hf O O O O Hf O O O O O O O O O Hf O O O O O O O C O O Y Y C O Y C C O O O O O Y O", "tags": "1101011001111011100000001111101011110001110010010010100110011011100100011222211212221212111121121112121222112221121122111211122112222222111122121111111111111111111111", "positions_angstrom": [[9.276, 1.386, 13.104], [7.906, 2.274, 13.338], [9.562, 9.841, 6.666], [9.485, 8.066, 10.821], [8.583, 8.67, 6.058], [9.938, 1.388, 14.553], [10.444, 1.973, 12.156], [3.155, 3.699, 8.221], [9.185, 4.072, 5.961], [2.205, 5.63, 11.349], [10.117, 0.239, 10.232], [8.858, 10.406, 12.45], [6.599, 8.507, 9.68], [2.905, 9.26, 7.954], [3.792, 0.746, 9.775], [6.618, 3.431, 10.584], [3.591, 9.72, 9.384], [1.441, 1.63, 7.656], [7.373, 2.01, 6.14], [2.531, 6.176, 7.671], [7.741, 3.559, 6.592], [5.068, 5.57, 7.95], [2.299, 7.861, 5.73], [6.284, 1.317, 8.412], [0.886, 8.695, 14.469], [1.176, 2.655, 9.91], [7.517, 9.738, 10.342], [5.923, 0.705, 12.862], [7.176, 8.014, 13.346], [8.574, 0.166, 7.683], [5.87, 7.428, 12.4], [7.752, 3.458, 8.248], [3.028, 8.474, 12.178], [7.966, 3.826, 9.817], [8.682, 7.269, 13.818], [6.322, 2.038, 13.69], [7.122, 0.737, 7.156], [2.515, 6.272, 6.053], [0.587, 4.054, 7.676], [2.796, 9.022, 10.681], [4.659, 8.554, 12.531], [3.204, 5.549, 10.061], [2.121, 0.061, 5.752], [1.067, 1.28, 6.088], [9.552, 6.372, 11.071], [4.037, 5.784, 5.576], [10.129, 0.573, 5.753], [5.121, 9.059, 9.383], [3.575, 5.255, 8.505], [0.416, 9.106, 7.178], [5.337, 6.044, 12.997], [7.108, 8.424, 6.757], [8.977, 6.248, 12.597], [5.492, 5.781, 6.39], [1.964, 9.177, 6.627], [6.437, 7.387, 10.876], [1.226, 5.236, 16.056], [1.657, 3.068, 8.393], [7.347, 8.009, 8.316], [10.386, 1.87, 10.534], [8.656, 5.345, 10.153], [6.373, 9.893, 6.597], [2.622, 6.926, 12.22], [3.391, 2.648, 18.435], [9.072, 9.686, 10.947], [0.985, 2.749, 5.378], [1.237, 5.369, 5.505], [9.07, 2.68, 10.166], [6.233, 7.219, 6.124], [6.572, 4.59, 6.064], [0.334, 4.105, 6.076], [8.438, 6.66, 15.255], [7.609, 1.392, 20.989], [2.428, 8.114, 22.801], [0.665, 3.18, 24.616], [4.177, 7.0, 23.088], [5.922, 5.594, 22.602], [1.143, 4.23, 20.314], [9.171, 0.663, 18.22], [7.681, 0.374, 24.553], [2.594, 2.642, 20.401], [4.173, 3.184, 24.614], [0.671, 0.372, 24.559], [4.17, 1.749, 23.09], [0.883, 2.252, 16.939], [0.677, 6.997, 23.094], [2.183, 3.712, 17.111], [7.668, 3.183, 24.612], [3.675, 3.426, 15.843], [4.749, 9.442, 20.253], [0.562, 6.838, 20.848], [9.198, 3.036, 19.812], [9.419, 4.333, 24.189], [8.774, 4.019, 16.145], [5.845, 0.537, 20.371], [2.415, 0.337, 22.604], [5.135, 2.248, 16.997], [10.141, 9.632, 20.202], [5.908, 7.872, 20.448], [2.418, 4.332, 24.189], [9.374, 7.895, 20.015], [5.92, 2.865, 22.794], [9.721, 4.671, 20.547], [4.169, 5.624, 24.556], [0.666, 1.747, 23.087], [4.183, 8.432, 24.616], [7.656, 9.881, 17.831], [6.183, 6.665, 18.909], [5.922, 4.334, 24.183], [7.676, 8.433, 24.614], [5.927, 8.117, 22.793], [2.369, 5.882, 20.434], [0.822, 1.698, 20.932], [9.42, 5.593, 22.608], [9.494, 1.032, 20.298], [2.69, 4.457, 12.391], [9.43, 9.585, 24.185], [9.43, 8.115, 22.801], [3.687, 4.277, 20.66], [9.929, 8.352, 13.825], [9.218, 5.855, 19.086], [0.681, 8.43, 24.622], [8.219, 10.307, 15.917], [4.084, 4.724, 13.751], [10.154, 0.728, 16.335], [7.672, 1.749, 23.083], [5.929, 9.582, 24.184], [7.78, 7.19, 21.046], [4.226, 1.646, 20.942], [5.924, 0.34, 22.602], [7.668, 5.626, 24.561], [7.676, 7.0, 23.088], [4.173, 0.374, 24.558], [2.418, 2.861, 22.804], [9.425, 0.34, 22.598], [2.413, 5.589, 22.606], [9.992, 4.219, 14.183], [6.026, 0.836, 18.25], [4.12, 6.874, 20.851], [2.036, 9.085, 13.364], [0.671, 5.622, 24.566], [2.428, 9.583, 24.19], [7.247, 9.449, 19.83], [9.419, 2.867, 22.796], [2.749, 5.408, 18.429], [4.814, 8.356, 15.283], [2.348, 9.665, 18.236], [8.793, 8.21, 18.078], [6.066, 1.562, 15.287], [2.994, 10.202, 17.456], [1.187, 7.284, 15.313], [5.375, 3.295, 13.459], [5.77, 1.409, 10.368], [4.866, 4.984, 18.938], [9.379, 4.135, 15.149], [3.653, 0.27, 16.678], [7.823, 6.34, 17.325], [1.818, 6.162, 15.419], [5.529, 7.698, 16.098], [6.051, 3.77, 17.637], [0.615, 5.825, 10.995], [6.462, 8.441, 16.725], [2.967, 6.03, 14.928], [0.811, 9.757, 15.675], [6.461, 9.814, 14.587], [5.544, 6.459, 16.282]]}, "structure_after_r2SCAN": {"cell_angstrom": [10.5, 10.5, 30.0], "elements": "Si O Si O O O O O O Si O O Si O O O Si O O O Si O O O Si O O O O O Si O Si Si Si Si Si Si O O O O O Si Si O O O Si O O Si O Si Si O O Si O Si O O O O Si O O O O O Si O O O O Hf O O O O Hf O O Hf O Hf Hf O O O O O Hf O Hf O Hf O Hf Hf Hf O Hf O Hf O Hf O Hf O O Hf O O Hf O Hf O O O O O O Hf Hf Hf Hf O O O O Hf O O O O O O O O O Hf O O O O O O O C O O Y Y C O Y C C O O O O O Y O", "tags": "1101011001111011100000001111101011110001110010010010100110011011100100011222211212221212111121121112121222112221121122111211122112222222111122121111111111111111111111", "positions_angstrom": [[9.328, 1.298, 12.975], [8.024, 2.283, 13.013], [9.562, 9.841, 6.666], [9.639, 8.038, 10.711], [8.583, 8.67, 6.058], [9.794, 1.345, 14.498], [10.568, 1.854, 12.112], [3.155, 3.699, 8.221], [9.185, 4.072, 5.961], [2.339, 5.575, 11.381], [10.16, 0.23, 10.135], [8.937, 10.311, 12.369], [6.597, 8.56, 9.634], [2.905, 9.26, 7.954], [3.696, 0.836, 9.672], [6.674, 3.62, 10.552], [3.6, 9.791, 9.345], [1.441, 1.63, 7.656], [7.373, 2.01, 6.14], [2.531, 6.176, 7.671], [7.741, 3.559, 6.592], [5.068, 5.57, 7.95], [2.299, 7.861, 5.73], [6.284, 1.317, 8.412], [0.932, 8.528, 14.371], [1.208, 2.672, 9.908], [7.603, 9.666, 10.312], [5.919, 0.858, 12.457], [7.256, 7.909, 13.133], [8.574, 0.166, 7.683], [5.934, 7.351, 12.222], [7.752, 3.458, 8.248], [3.13, 8.469, 12.122], [8.053, 3.874, 9.784], [8.726, 7.139, 13.628], [6.456, 2.092, 13.375], [7.122, 0.737, 7.156], [2.515, 6.272, 6.053], [0.587, 4.054, 7.676], [2.856, 9.105, 10.679], [4.795, 8.586, 12.429], [3.303, 5.484, 10.072], [2.121, 0.061, 5.752], [1.067, 1.28, 6.088], [9.706, 6.347, 10.928], [4.037, 5.784, 5.576], [10.129, 0.573, 5.753], [5.139, 9.165, 9.356], [3.575, 5.255, 8.505], [0.416, 9.106, 7.178], [5.353, 6.007, 12.775], [7.108, 8.424, 6.757], [9.044, 6.151, 12.398], [5.492, 5.781, 6.39], [1.964, 9.177, 6.627], [6.421, 7.334, 10.697], [1.336, 5.172, 16.267], [1.657, 3.068, 8.393], [7.347, 8.009, 8.316], [10.427, 1.849, 10.489], [8.832, 5.358, 9.961], [6.373, 9.893, 6.597], [2.77, 6.928, 12.134], [3.652, 2.078, 18.006], [9.156, 9.634, 10.846], [0.985, 2.749, 5.378], [1.237, 5.369, 5.505], [9.104, 2.686, 10.192], [6.233, 7.219, 6.124], [6.572, 4.59, 6.064], [0.334, 4.105, 6.076], [8.46, 6.365, 14.969], [7.706, 0.769, 20.467], [2.566, 7.376, 22.272], [0.803, 2.443, 24.087], [4.314, 6.262, 22.558], [6.06, 4.856, 22.072], [1.413, 3.606, 19.219], [9.233, 0.057, 17.794], [7.819, -0.364, 24.023], [2.717, 1.925, 19.862], [4.31, 2.447, 24.085], [0.809, -0.366, 24.029], [4.308, 1.012, 22.56], [1.102, 1.998, 16.735], [0.814, 6.26, 22.565], [2.461, 3.494, 16.97], [7.806, 2.446, 24.082], [3.908, 3.294, 15.622], [4.82, 8.818, 19.724], [0.73, 6.07, 20.299], [9.364, 2.346, 19.264], [9.557, 3.595, 23.66], [8.978, 3.764, 15.792], [5.957, -0.101, 19.761], [2.553, -0.401, 22.075], [5.334, 1.966, 16.64], [10.296, 8.954, 19.667], [6.04, 7.316, 19.952], [2.556, 3.594, 23.66], [9.525, 7.206, 19.498], [6.058, 2.127, 22.265], [10.005, 3.96, 19.912], [4.307, 4.886, 24.026], [0.804, 1.009, 22.558], [4.321, 7.695, 24.086], [7.778, 9.191, 17.26], [6.28, 5.956, 18.554], [6.06, 3.596, 23.654], [7.814, 7.695, 24.084], [6.065, 7.379, 22.263], [2.615, 5.222, 19.926], [0.921, 1.093, 20.412], [9.558, 4.855, 22.079], [9.583, 0.329, 19.84], [2.818, 4.465, 12.474], [9.568, 8.848, 23.656], [9.568, 7.377, 22.271], [3.703, 3.539, 20.378], [10.011, 8.182, 13.683], [9.236, 5.156, 18.638], [0.819, 7.692, 24.092], [8.026, 9.784, 15.432], [4.272, 4.754, 13.836], [10.306, 0.641, 16.183], [7.81, 1.011, 22.554], [6.067, 8.844, 23.655], [7.909, 6.606, 20.54], [4.371, 0.996, 20.417], [6.062, -0.397, 22.072], [7.806, 4.888, 24.032], [7.814, 6.262, 22.559], [4.311, -0.364, 24.028], [2.556, 2.123, 22.275], [9.563, -0.398, 22.068], [2.551, 4.851, 22.076], [10.398, 4.204, 14.0], [6.086, 0.33, 17.731], [4.352, 6.151, 20.44], [2.146, 8.976, 13.36], [0.808, 4.884, 24.037], [2.566, 8.845, 23.66], [7.34, 8.865, 19.307], [9.557, 2.13, 22.266], [3.457, 4.882, 18.146], [4.996, 8.068, 15.004], [3.006, 9.153, 17.306], [8.906, 7.545, 17.613], [6.277, 1.46, 14.91], [3.454, 9.845, 16.514], [1.118, 7.167, 15.349], [5.571, 3.398, 13.338], [5.574, 1.746, 10.249], [5.426, 4.162, 19.222], [9.682, 4.008, 14.878], [3.918, 0.083, 15.727], [7.748, 5.659, 16.9], [1.805, 6.074, 15.482], [5.612, 7.203, 15.691], [6.366, 3.358, 17.45], [0.76, 5.788, 10.971], [6.441, 7.636, 16.616], [2.886, 5.958, 14.865], [0.865, 9.662, 15.504], [6.321, 9.775, 14.068], [5.535, 5.933, 15.543]]}, "run_times": ["melt and quench of 2 cells with the learned potential PET-MAD, 64 runs (166 atoms): 2,106 to 6,745 s each on 4 vCPUs (AMD EPYC, Intel Xeon).", "r²SCAN relaxation, 125 runs (166 atoms): 161 to 999 s each on 16 vCPUs (AMD EPYC, Intel Xeon).", "HSE06 single point, 4 runs (166 atoms): 435 to 1,223 s each on 16 vCPUs (AMD EPYC, Intel Xeon)."]}